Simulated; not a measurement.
{"formula": "Ti8C3Sb2N3", "space_group": "P-3m1", "property": "optical response and colour of a metal", "method": {"name": "r²SCAN", "program": "dft", "known_error": "In our tests on 21 metals, its reflectance near 633 nm missed the measured one by 4 percentage points in the median, but by 19 to 28 in copper, TiN and AuAl₂, and in an earlier test by 38 in VN."}, "notes": ["The spectrum is that of independent particles, without local fields or spin–orbit coupling. The free electrons' damping isn't calculated, but taken as 0.1 eV. The transitions between bands are smeared by 0.1 eV, and their lifetimes, which would smooth peaks and dips, are left out.", "A reflectance is a flat surface's at normal incidence, and the colour is that of its mirror reflection in daylight. They and ε are means over polarisations. The film is free-standing and has that mean ε, and the sunlight is AM1.5G. The sphere is far smaller than the wavelength, and a value for a range is a mean over photon energy.", "The lowest plasmon is taken as the first energy at which ε₁ rises through zero with an ε₂ under 2, or under 5 if that zero is sharp. The strongest peak of energy loss can lie far higher. Over 8 eV ε₁ often grazes zero, so the plasmon can be many eV wide, and another zero could have counted. Its energy hasn't been tested against measurement."], "structure": {"cell": {"a": 3.118, "c": 23.091}, "sites": [["Ti", "2c", 0, 0, 0.1547], ["Ti", "2c", 0, 0, 0.3503], ["Ti", "2d", "1/3", "2/3", 0.0517], ["Ti", "2d", "1/3", "2/3", 0.4474], ["C", "1a", 0, 0, 0], ["C", "2d", "1/3", "2/3", 0.8908], ["Sb", "2d", "1/3", "2/3", 0.2526], ["N", "1b", 0, 0, 0.5], ["N", "2d", "1/3", "2/3", 0.6038]], "relaxed_in": "r²SCAN", "starting_structure": "a calculated one from the Open Quantum Materials Database"}, "values": {"unscreened_plasma_energy_of_free_electrons_eV": 3.82, "least_unscreened_plasma_energy_over_polarisations_eV": 2.67, "polarisation_of_plasmon_and_onset": "across c", "lowest_plasmon_eV": 15.88, "interband_onset_eV": null, "reflectance_percent": {"450 nm": 45, "550 nm": 54, "633 nm": 62, "650 nm": 62}, "permittivity_at_633_nm": {"ε1": -7.9, "ε2": 19}, "interband_ε2": {"0.5 eV": 69, "0.75 eV": 56, "1 eV": 56, "1.25 eV": 39, "1.5 eV": 27, "2 eV": 18, "3 eV": 12, "5 eV": 8.9}, "plasmonic_quality_−ε1/ε2_at_633_nm": 0.41, "colour_CIELAB": {"L*": 79, "a*": 3, "b*": 10, "C*": 11}, "sunlight_absorbed_by_an_opaque_piece_percent": 38, "daylight_through_a_10_nm_film_percent": 30, "width_of_hyperbolic_range_eV": 0.0, "absorption_of_a_small_sphere_in_water_um2_per_um3": {"400 to 700 nm": 19, "700 to 1350 nm": 4.3}, "mean_interband_ε2_from_800_to_2500_nm": 48}, "ground_state": {"method": "r²SCAN", "program": "dft", "energy_above_hull_meV_per_atom": 92, "magnetic_order": "none"}, "notes_on_the_results": {"notes": ["The free electrons' plasma energy is 3.82 eV (4.3 across c and 2.7 along c). The plasmon is given for light polarised across c, where the crystal conducts best. That polarisation's ε₁ first rises through zero at 2.54 eV, but with an ε₂ of 13 that is too damped to count as a plasmon. The lowest zero that is sharp, or has little loss, is the plasmon at 15.88 eV.", "For light polarised across c, the ε₂ of the transitions between bands is already over 1 at 0.3 eV, the lowest energy that is looked at, so no onset is given. A clear window, in which it stays under 1 just above the plasmon, is looked for only where the plasmon lies under 5 eV.", "The absorption of a small sphere of it in water has no strong, clear peak between 0.5 and 5 eV, but rises to 49 μm² per μm³ by 5 eV. The sphere's plasmon needs ε₁ near −3.5 and a small ε₂.", "From 3.68 eV to 4.94 eV, ε₁ is negative for one polarisation and positive for another, and that is the widest of several such stretches. But to count as hyperbolic it has to be larger in size than ε₂ in both, and no such range is 0.05 eV wide. Within that stretch it comes nearest at 4.40 eV, where ε is −2.3 + 9.8i across c and 5.6 + 10i along c."]}, "run_times": {"this_property": ["r²SCAN single point with independent-particle optics (16 atoms, 392 k-points, 182 bands, k·p interpolation between the k-points): 2.8 min on 4 vCPUs (AMD EPYC)."]}}